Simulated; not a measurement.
{"formula": "C20H36N4O4P2S4", "space_group": "P-1", "property": "orbital make-up of the electronic states", "method": {"name": "r²SCAN+rVV10, with Löwdin's projections of the states", "program": "our DFT code", "known_error": "In our tests on 61 crystals, our DFT code and VASP agreed within 0.05 eV on a centre and 1 point on a share nine times in ten, but another choice of orbitals often changes a share by 10 to 60% of itself, and typically moves a centre by 0.1 eV, or by 0.3 for an early metal's d and 0.7 for a metal's p."}, "notes": ["Our DFT code projects the states on free atoms' orbitals, made orthogonal by Löwdin's method, and our own script averages over energy, so counts and shares are approximate.", "A shell's centre is the mean energy of the middle 80% of its filled states, over all its element's atoms, and its marks are the means around their 10% and 90% points. Its count includes its share of the bonds, so a formally empty shell has one too.", "Energies are from the valence-band top, and states are counted down to −12 eV. A shell may have gaps between its marks, so its centre is a mean and needn't be a level. Weight in a distant band can pull a mark far out, and the centre too.", "The shares of the highest filled and the lowest empty state are means over any states that are degenerate with them. Those within 0.3 eV can differ, since a flatter band nearby can outweigh that state.", "The rest of the states lies in shells that aren't named, such as most elements' outer s, or in no orbital, as between the atoms.", "The remaining notes are on the crystal's structure and ground state.", "In a crystal of molecules, the gap in r²SCAN+rVV10 was typically 35 to 45% narrower than by G₀W₀ in our tests."], "caution": "Some of these results are doubtful; see the notes after them.", "structure": {"cell": {"a": 7.597, "b": 8.161, "c": 12.123, "alpha": 73.29, "beta": 78.11, "gamma": 78.33}, "sites": [["C", "2i", 0.0008, 0.3229, 0.5161], ["C", "2i", 0.0521, 0.7329, 0.9594], ["C", "2i", 0.1407, 0.9421, 0.7661], ["C", "2i", 0.1387, 0.5565, 0.5329], ["C", "2i", 0.1368, 0.3803, 0.5489], ["C", "2i", 0.2049, 0.7944, 0.8646], ["C", "2i", 0.2689, 0.7976, 0.1663], ["C", "2i", 0.3536, 0.7457, 0.5439], ["C", "2i", 0.3941, 0.1951, 0.8558], ["C", "2i", 0.4594, 0.6994, 0.1534], ["H", "2i", 0.0149, 0.1619, 0.0005], ["H", "2i", 0.0053, 0.1861, 0.5273], ["H", "2i", 0.0422, 0.9053, 0.7269], ["H", "2i", 0.0487, 0.3055, 0.0767], ["H", "2i", 0.0749, 0.0534, 0.7999], ["H", "2i", 0.1035, 0.6232, 0.0268], ["H", "2i", 0.1697, 0.7117, 0.1787], ["H", "2i", 0.2539, 0.9824, 0.6983], ["H", "2i", 0.246, 0.2861, 0.586], ["H", "2i", 0.251, 0.9035, 0.0885], ["H", "2i", 0.2447, 0.8517, 0.2415], ["H", "2i", 0.261, 0.2764, 0.8562], ["H", "2i", 0.3077, 0.8302, 0.901], ["H", "2i", 0.3445, 0.4979, 0.6296], ["H", "2i", 0.3911, 0.093, 0.9371], ["H", "2i", 0.423, 0.1347, 0.7831], ["H", "2i", 0.4558, 0.147, 0.4177], ["H", "2i", 0.486, 0.6409, 0.0797], ["P", "2i", 0.4946, 0.6357, 0.7496], ["O", "2i", 0.2936, 0.6442, 0.82], ["O", "2i", 0.4705, 0.5572, 0.2609], ["N", "2i", 0.2809, 0.5986, 0.5729], ["N", "2i", 0.48, 0.7452, 0.6111], ["S", "2i", 0.3091, 0.9197, 0.434], ["S", "2i", 0.332, 0.2878, 0.1888]], "relaxed_in": "r²SCAN+rVV10", "starting_structure": "a measured one from the Crystallography Open Database"}, "values": {"filled_shells": {"C 2p": {"electrons_per_atom": 2.8, "centre_eV": -5.26, "lower_mark_eV": -8.9, "upper_mark_eV": -2.5}, "H 1s": {"electrons_per_atom": 0.6, "centre_eV": -5.52, "lower_mark_eV": -9.7, "upper_mark_eV": -3.3}, "P 3p": {"electrons_per_atom": 1.5, "centre_eV": -6.76, "lower_mark_eV": -10.9, "upper_mark_eV": -1.8}, "O 2p": {"electrons_per_atom": 4.6, "centre_eV": -5.22, "lower_mark_eV": -9.9, "upper_mark_eV": -2.5}, "N 2p": {"electrons_per_atom": 3.6, "centre_eV": -6.15, "lower_mark_eV": -10.1, "upper_mark_eV": -1.4}, "S 3p": {"electrons_per_atom": 4.5, "centre_eV": -1.65, "lower_mark_eV": -5.1, "upper_mark_eV": -0.4}}, "shares_within_0.3_eV_of_the_valence_band_top_percent": {"C 2p": 42, "S 3p": 33, "N 2p": 22, "the rest": 2}, "shares_within_0.3_eV_of_the_conduction_band_bottom_percent": {"C 2p": 60, "S 3p": 18, "N 2p": 9, "P 3p": 3, "H 1s": 2, "O 2p": 1, "the rest": 7}, "shares_of_the_highest_filled_state_percent": {"C 2p": 47, "N 2p": 27, "S 3p": 24, "the rest": 1}, "shares_of_the_lowest_empty_state_percent": {"C 2p": 61, "S 3p": 18, "N 2p": 8, "P 3p": 2, "H 1s": 2, "O 2p": 1, "the rest": 8}}, "ground_state": {"method": "r²SCAN+rVV10", "program": "our DFT code", "energy_above_hull_meV_per_atom": 138, "magnetic_order": "none"}, "notes_on_the_results": {"notes": ["What a shell has below the lowest energy that is counted, as in the 2s bands of N, O and F, is left out, so its count can be short. That limit may run through a band here, so the marks and centres of P 3p and N 2p may depend on it.", "The remaining notes are on the crystal's structure and ground state.", "Its volume ends 5% smaller than in the measured structure from which it began. The calculation leaves out thermal and zero-point expansion."]}, "run_times": {"this_property": ["Our DFT code, r²SCAN+rVV10 single point with density of states (70 atoms, 48 k-points, 280-point k-mesh for the density of states): 6.2 min on 16 vCPUs (AMD EPYC)."]}}